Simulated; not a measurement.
{"fragment": "RhO(chd)", "formula": "RhC6H8O", "abbreviations": {"chd": "1,3-cyclohexadiene, C6H8"}, "face": "Rh(211)", "about": "Part of a network of reactions for the thermal atomic layer deposition of Rh on itself. The slab was cut from the crystal at rev-vdW-DF2's lattice (a = 3.811 Å), and is 8.4 Å thick, with its lowest 50% of atoms held. It has (111) terraces three atoms wide, between (100) steps. In rev-vdW-DF2's tests of this slab with Cl, CO and an adatom, a finer k-mesh than the energies' moved an energy of adsorption by up to 0.02 eV (1.3%), a wider cell (where the site was the same) by 0.006 eV (0.4%), and more held layers by 0.03 eV (1.7%), where the percentages are of those energies' mean size. The clean slab has no moment in rev-vdW-DF2, but r²SCAN+rVV10 has a magnetic state that is 2 meV an atom lower, which isn't used.", "method": "Plane-wave PAW DFT. rev-vdW-DF2 made the structures and vibrations, from starts that learned potentials proposed, and r²SCAN+rVV10, optB88-vdW and RPBE are single points on those structures. optB88-vdW is close kin to rev-vdW-DF2, so their agreement shows little, and RPBE has no dispersion, so it binds large fragments too weakly. A star marks what is adsorbed. Each fragment is alone in its cell on a clean face, where a film that grows is crowded and rough. Energies are electronic, with no zero-point energy unless they say so. The slab is Rh72, with its lowest 36 atoms held, in a cell of 1.07 nm² by 25 Å, with a dipole correction. Its k-mesh is 2×2 shifted for structures and 3×3 for energies, which are extrapolated from a Gaussian smearing of 0.2 eV. Each energy had a search for lower electronic states. rev-vdW-DF2's also tested for a magnet, and the other methods have spin only where it found one. Free molecules and solids were relaxed in rev-vdW-DF2 too, in cells and meshes of their own, and each method has one cutoff for them and the slab. Atoms count as bonded within 1.22 times the sum of their covalent radii plus 0.1 Å, and hollows of different stacking aren't told apart. Wavenumbers are with the slab held still, so by the reduced mass the stretch of a bond to one of its atoms is too low, by up to about half where that atom is much the lighter.", "search": "The learned potential PET-MAD relaxed 112 starts, which were made by docking it at random sites. It then tried 96 changes to the lowest. Another learned potential relaxed 144 more starts. DFT relaxed 5 of the proposed structures.", "known_errors": ["Against 9 binding energies of H, O and small molecules on Ru, Rh and Ir, derived from measurements, the mean absolute error was 0.33 eV (29% of the mean size) in rev-vdW-DF2, 0.49 (43%) in r²SCAN+rVV10, 0.33 (29%) in optB88-vdW and 0.29 (25%) in RPBE. In rev-vdW-DF2, all of them were too strong. RPBE's error is mostly that of NH₃ and two alkanes, which it binds too weakly or not at all. In rev-vdW-DF2, 7 differences between them of over 0.2 eV (0.61 on average) were 25% off, and 100% had the right sign. So rev-vdW-DF2 missed our pass mark (0.2 eV and 25%, with differences under 50% off and 85% right in sign). Trends between faces are barely tested. No measured case had a halogen, a precursor or a large ligand, or was on Mo or a compound.", "In all 26 whole reactions that were checked against tabulated enthalpies (of metal halides, carbonyls and RuO₄), all four methods put the way from the gaseous precursor to the film too far uphill, by a mean 1.6 to 1.9 eV a molecule (47% to 57% of the mean size). Their spread doesn't show this error, and how it's shared among the steps is unknown.", "A random 75 early fragments were searched again, about three times as hard and from another seed. In rev-vdW-DF2 that found a state over 0.1 eV lower (3% of a mean formation energy) in 6 of them, by at most 0.8 eV. The larger ones among them had had about 50 to 65 starts on PET-MAD, where later ones have 112."], "first_starts_that_became_something_else_on_PET-MAD": {"Rh(chd)* + O*": 7, "RhHO(cyclo[CCHCH2CH2CHCH])*": 4, "RhO(cyclo[CCHCH2CH2CHCH])* + H*": 3, "RhO* + chd*": 1, "others": 2}, "formation_energy_eV": {"reaction": "Rh(solid) + 6 CH4(g) + H2O(g) → RhO(chd)* + 9 H2(g)", "rev-vdW-DF2": 4.54, "r²SCAN+rVV10": 5.0, "optB88-vdW": 4.46, "RPBE": 7.06, "range": "2.60 eV, 49% of their mean size (0.54 eV without RPBE)", "signs": "agree"}, "in_rev-vdW-DF2": {"bonded": "Rh to 5 Rh; C to 1 Rh (×3); O to 1 Rh", "bonds_to_the_slab_Å": {"Rh1–Rh(s)": [2.59, 2.64, 2.69, 2.76, 2.8], "C2–Rh(s)": [2.17], "C4–Rh(s)": [2.26], "C6–Rh(s)": [2.14], "O16–Rh(s)": [1.88]}, "own_bonds_Å": {"C2–C4": 1.45, "C4–C6": 1.43, "C6–C8": 1.51, "C8–C11": 1.54, "Rh1–C14": 2.14, "C2–C14": 1.46, "C11–C14": 1.52, "Rh1–O16": 1.89}, "bader_charge_e": -0.38, "bader_charges_e": {"Rh1": 0.41, "C2": -0.09, "C4": -0.09, "C6": -0.08, "C8": 0.05, "C11": 0.02, "C14": -0.09, "O16": -0.72}, "work_function_eV": {"clean": 5.15, "with_it": 4.53}, "d_band_centre_of_the_bonded_atoms_when_clean_eV": -1.73, "largest_move_of_a_slab_atom_Å": 0.11, "wavenumbers_cm-1": "65 67 95 122 137 151 166 188 215 312 351 392 464 506 510 532 552 692 748 800 808 859 871 901 909 959 1002 1044 1087 1117 1157 1204 1248 1280 1316 1335 1359 1378 1393 1418 2662 2879 2935 2947 2985 2998 3019 3058", "poses_and_their_eV_above_it_on_the_structures_mesh": [["Rh to 5 Rh; C to 1 Rh (×3); O to 1 Rh", 0.0], ["Rh to 5 Rh; C to 1 Rh (×2); O to 2 Rh", 0.12], ["Rh to 5 Rh; C to 1 Rh; C to 2 Rh; O to 2 Rh", 0.19], ["Rh to 5 Rh; C to 1 Rh; H to 1 Rh; O to 2 Rh", 0.33], ["Rh to 5 Rh; C to 1 Rh (×2); O to 3 Rh", 0.37]], "structure_Å": "Rh1 0.00 0.00 0.86; C2 -2.49 -0.41 2.18; H3 -2.25 -1.39 2.61; C4 -3.89 -0.05 2.10; H5 -4.61 -0.85 2.29; C6 -4.32 1.31 2.15; H7 -5.34 1.48 2.51; C8 -3.32 2.37 2.55; H9 -3.61 3.36 2.15; H10 -3.37 2.45 3.66; C11 -1.87 2.06 2.12; H12 -1.17 2.74 2.63; H13 -1.81 2.32 1.03; C14 -1.45 0.62 2.31; H15 -0.76 0.44 3.16; O16 0.31 -1.71 1.61; Rh(s) -0.96 0.78 -1.42; Rh(s) 1.17 -0.95 -1.45; Rh(s) 1.48 1.59 -0.64; Rh(s) -2.40 -0.93 0.08; Rh(s) -0.22 -2.68 0.09; Rh(s) -4.48 0.77 0.08"}, "notes_on_the_results": {"doubts": ["It has a ring that lies on the slab, and holds its Rh by only one carbon, so it's well on the way to splitting."]}, "run_times": ["a search for a fragment's poses with the learned potential PET-MAD (88 atoms): 1,114 s on 16 vCPUs (Intel Xeon).", "relaxations with a learned potential, and not DFT (88 atoms): 37 s on one shared H100.", "rev-vdW-DF2 relaxation of a slab, 6 runs (72 to 88 atoms): 34 to 511 s each on 16 vCPUs (AMD EPYC, Intel Xeon).", "rev-vdW-DF2 single point on a slab, with a search for lower electronic states, 3 runs (72 to 88 atoms): 25 to 679 s each on 16 vCPUs (AMD EPYC).", "r²SCAN+rVV10 single point on a slab, with a search for lower electronic states, 2 runs (72 to 88 atoms): 122 to 283 s each on 16 vCPUs (AMD EPYC, Intel Xeon).", "optB88-vdW single point on a slab, with a search for lower electronic states, 2 runs (72 to 88 atoms): 38 to 60 s each on 16 vCPUs (AMD EPYC).", "RPBE single point on a slab, with a search for lower electronic states, 2 runs (72 to 88 atoms): 29 to 116 s each on 16 vCPUs (AMD EPYC, Intel Xeon).", "rev-vdW-DF2 force constants of an adsorbate by finite differences in the DFT code, 3 runs (88 atoms): 629 to 1,645 s each on 16 vCPUs (AMD EPYC, Intel Xeon)."]}